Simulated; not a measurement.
{"formula": "Tb3NS3", "space_group": "Pnma", "property": "lattice thermal conductivity", "of": {"temperature_K": 300}, "method": {"name": "the phonons' Boltzmann equation with three-phonon, four-phonon and isotope scattering, and wave-like tunnelling between branches, on forces from r²SCAN", "program": "Our DFT code, phono3py 4.13 and FourPhonon 1.3, with our own scripts for the force constants", "known_error": "In our test of r²SCAN near 300 K on 44 crystals that are bonded in three dimensions, it lay typically 13% above single crystals' measured values and 50% above polycrystals', and one in ten was off by a factor of 2."}, "notes": ["The crystal is taken as perfectly ordered, and any mixing of its elements on one kind of site, as in a solid solution, would usually lower the conductivity, and greatly if their masses differ widely.", "The conductivity is a mean over directions, for the perfect lattice as it is at 0 K, whether or not that survives to this temperature.", "The force constants were fitted to the forces in 50 randomly displaced supercells, with Born charges found by perturbation theory in our DFT code with r²SCAN.", "The strongest bonds set the cubic forces' share, which says little of a loosely held atom.", "The carriers' medians are weighted by the heat that each mode carries, and that of the free path needn't be the product of the other two. These medians follow whichever modes still carry the heat, so more scattering can raise them.", "The carriers' speed along a direction is only its part that way, and the figures that name no direction are of the mean.", "Branches are counted from the lowest at each wavevector.", "The phonons' mesh has 195 wavevectors, and a listed mode's share of the heat is that of all its equivalent wavevectors together. The modes nearest Γ also stand for the longer waves that the mesh misses, so their shares, and those of the lowest frequencies, depend on the mesh.", "Tunnelling between branches is in the conductivity, and is left out of the shares of the heat and of the medians.", "The 4f levels of Tb, which scatter phonons and hold heat in a real crystal, are left out.", "An element's sites are numbered in the order in which the structure lists them.", "Wavevectors q are in the reciprocal axes of the conventional cell.", "Our tests of these vibrations against measurement had no crystal with a partly filled 4f shell in the core.", "The remaining notes are on the crystal's structure and ground state.", "Tb is calculated as trivalent, with its 4f electrons held in the core, so their moment and levels are left out. Its PAW file is pslibrary's, regenerated with an added f projector that was set by agreement with VASP.", "The gap in r²SCAN is typically 20 to 30% too narrow, by our tests."], "caution": "The crystal's structure or ground state is in some doubt; see the notes after the results.", "structure": {"cell": {"a": 11.979, "b": 3.843, "c": 12.904}, "sites": [["Tb", "4c", 0.048, 0.25, 0.1434], ["Tb", "4c", 0.0668, 0.25, 0.6317], ["Tb", "4c", 0.2115, 0.25, 0.86], ["N", "4c", 0.0349, 0.25, 0.7982], ["S", "4c", 0.0931, 0.25, 0.4], ["S", "4c", 0.2759, 0.25, 0.1919], ["S", "4c", 0.3671, 0.25, 0.4908]], "relaxed_in": "r²SCAN", "starting_structure": "a calculated one from the Materials Project"}, "values": {"conductivity_W_per_m_K": 2.6, "conductivity_by_axis_W_per_m_K": {"a": 2.0, "b": 4.5, "c": 1.3}, "isotopically_pure_conductivity_W_per_m_K": 2.6, "conductivity_in_100_nm_grains_W_per_m_K": 1.9, "conductivity_by_axis_within_one_100_nm_grain_W_per_m_K": {"a": 1.2, "b": 3.5, "c": 0.93}, "frequency_below_which_heat_is_carried_in_100_nm_grains_cm-1": {"50%": 58, "90%": 203}, "percent_of_heat_by_the_lowest_three_branches_in_100_nm_grains": 39, "lattice_thermal_diffusivity_mm2_per_s": 1.5, "isochoric_heat_capacity_MJ_per_m3_K": 1.74, "heat_carriers": {"median_free_path_nm": 21, "median_speed_km_per_s": 1.9, "median_lifetime_ps": 11, "percent_of_heat_capacity_that_carries_half_the_heat": 1.3}, "heat_carriers_along_the_best_direction": {"median_speed_km_per_s": 1.5, "median_lifetime_ps": 7.4, "percent_of_heat_capacity_that_carries_half_the_heat": 2.1}, "heat_carriers_along_the_worst_direction": {"median_speed_km_per_s": 1.7, "median_lifetime_ps": 20, "percent_of_heat_capacity_that_carries_half_the_heat": 0.15}, "frequency_below_which_heat_is_carried_cm-1": {"50%": 47, "90%": 137}, "percent_of_heat_by_frequency_cm-1": {"0 to 50": 55, "50 to 100": 27, "100 to 150": 10, "150 to 200": 2, "200 to 250": 2, "250 to 300": 1, "over 300": 4}, "percent_of_heat_by_branch": {"1": 17, "2": 21, "3": 15, "4": 3, "5": 5, "6": 3, "7 to 84": 36}, "modes_that_carry_the_most_heat": [{"branch": 3, "at": "q = (0, 1/13, 0)", "equivalent_wavevectors": 2, "frequency_cm-1": 32, "speed_km_per_s": 4.6, "lifetime_ps": 40, "percent_of_heat": 4.3}, {"branch": 2, "at": "q = (1/5, 0, 0)", "equivalent_wavevectors": 2, "frequency_cm-1": 14, "speed_km_per_s": 2.5, "lifetime_ps": 140, "percent_of_heat": 3.3}, {"branch": 3, "at": "q = (1/5, 0, 0)", "equivalent_wavevectors": 2, "frequency_cm-1": 24, "speed_km_per_s": 4.1, "lifetime_ps": 48, "percent_of_heat": 3.1}, {"branch": 2, "at": "q = (1/5, 1/13, 0)", "equivalent_wavevectors": 4, "frequency_cm-1": 23, "speed_km_per_s": 2.6, "lifetime_ps": 48, "percent_of_heat": 2.7}, {"branch": 3, "at": "q = (1/5, 1/13, 0)", "equivalent_wavevectors": 4, "frequency_cm-1": 37, "speed_km_per_s": 4.0, "lifetime_ps": 17, "percent_of_heat": 2.3}, {"branch": 1, "at": "q = (0, 0, 1/3)", "equivalent_wavevectors": 2, "frequency_cm-1": 21, "speed_km_per_s": 2.2, "lifetime_ps": 64, "percent_of_heat": 2.2}, {"branch": 5, "at": "q = (0, 1/13, 1/3)", "equivalent_wavevectors": 4, "frequency_cm-1": 48, "speed_km_per_s": 3.7, "lifetime_ps": 16, "percent_of_heat": 2.2}, {"branch": 1, "at": "q = (1/5, 1/13, 0)", "equivalent_wavevectors": 4, "frequency_cm-1": 22, "speed_km_per_s": 2.4, "lifetime_ps": 41, "percent_of_heat": 2.1}], "heat_capacity_weighted_anharmonic_linewidth_percent_of_frequency": 1.8, "cubic_forces_at_classical_thermal_displacements_percent_of_harmonic": 16, "four_phonon_percent_of_heat_carrying_phonons_scattering": 7, "tunnelling_percent_of_conductivity": 6}, "ground_state": {"method": "r²SCAN", "program": "our DFT code", "energy_above_hull_meV_per_atom": 3, "magnetic_order_without_4f_moments": "none"}, "notes_on_the_results": {"notes": ["The conductivity would be 8% higher without four-phonon scattering, and 3% lower in the relaxation-time approximation.", "Our own correction for the longest sound waves, which phono3py's mesh samples poorly, gives 12% of the conductivity.", "The grains' walls are taken to scatter every phonon. The conductivity in grains includes 0.16 W/(m K) of tunnelling, which was calculated again with the walls' scattering added to the modes' widths. The values by axis within one grain include tunnelling.", "Tunnelling isn't calculated again for the mean values without four-phonon scattering and with one isotope of each element, but is held at 0.16 W/(m K).", "By the fitted force constants, the lowest optical mode at Γ is 39 cm⁻¹, moving the atoms mostly along b, with 84% of its kinetic energy on Tb (39% on Tb2 and 28% on Tb1) and 14% on S; and the lowest mode of the waves that double the cell, at q = (1/2, 0, 0), is 26 cm⁻¹, moving the atoms mostly along b, with 82% of its kinetic energy on Tb (31% on Tb2 and 27% on Tb1) and 15% on S. Under 40 cm⁻¹ the fit can be off by tens of cm⁻¹, and can hide a weak instability. A mode can be low because its atoms are heavy, so these shares needn't show which atom is held most loosely.", "A separate calculation of its harmonic spectrum, by frozen waves, found no imaginary mode at its own wavevectors.", "The remaining notes are on the crystal's structure and ground state.", "Learned potentials relaxed some other structures of this formula and put them higher, and DFT didn't calculate them, so one may still be lower."]}, "run_times": {"this_property": ["Drawing of randomly displaced supercells: 2 s on 4 vCPUs (AMD EPYC).", "Our DFT code, r²SCAN single point, 54 runs: from 21 s (84 atoms, 5 k-points) to 2.3 min (140 atoms, 2×2×2 k-mesh) on 16 vCPUs (AMD EPYC), summing to 41 min.", "Our DFT code, r²SCAN DFPT permittivity and Born charges with their ground state (28 atoms, 32 k-points, 192-point k-mesh for the field's response in a reduced basis): 12 min on 16 vCPUs (AMD EPYC).", "phono3py and FourPhonon, phonon Boltzmann transport with three-phonon scattering and randomly sampled four-phonon processes, after a fit of force constants to given forces (28 atoms, 195 three-phonon q-points): 10 min on 16 vCPUs (AMD EPYC).", "Together these used 17 vCPU-hours."]}}